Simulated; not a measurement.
{"formula": "Y5RuCu4", "space_group": "P4/mmm", "property": "plasma frequency and Fermi velocity", "method": {"name": "r²SCAN", "program": "The DFT code and BoltzTraP2 26.3.1", "known_error": "In our tests on 28 metals, its plasma frequencies missed the measured ones by 13% in the median and were mostly too high, most of all in the magnets Fe and FeSn, at 1.7 and 2.6 times the measured."}, "notes": ["BoltzTraP2 interpolated the bands from 675 irreducible k-points. The sums over the Fermi surface are at 300 K, without spin–orbit coupling. The plasma frequency is Drude's, unscreened. All electrons are taken to have one mean free path λ, which isn't calculated. Correlations that make electrons heavier are left out."], "structure": {"cell": {"a": 3.443, "c": 17.334}, "sites": [["Y", "1a", 0, 0, 0], ["Y", "2g", 0, 0, 0.2009], ["Y", "2g", 0, 0, 0.4045], ["Ru", "1d", 0.5, 0.5, 0.5], ["Cu", "2h", 0.5, 0.5, 0.0992], ["Cu", "2h", 0.5, 0.5, 0.3011]], "relaxed_in": "r²SCAN", "starting_structure": "a calculated one from the Alexandria database"}, "values": {"plasma_frequency_eV": 4.35, "rms_fermi_velocity_1e5_m_per_s": 4.92, "resistivity_times_mean_free_path_1e-16_ohm_m2": 13.7, "lowest_plasma_frequency_eV": 4.11, "highest_plasma_frequency_eV": 4.46, "resistivity_times_mean_free_path_along_best_axis_1e-16_ohm_m2": 12.3, "resistivity_times_mean_free_path_along_worst_axis_1e-16_ohm_m2": 17.3}, "ground_state": {"method": "r²SCAN", "program": "dft", "energy_above_hull_meV_per_atom": 14, "magnetic_order": "none"}, "notes_on_the_results": {"notes": ["The plasma frequency is 4.46 eV in the ab plane and 4.11 along c, with a root mean square of 4.35. On their own k-mesh, these sums have 0.61 states per eV and atom at the Fermi level.", "The resistivity times λ is 12.3 × 10⁻¹⁶ Ω m² in the ab plane and 17.3 along c, with a harmonic mean of 13.7."]}, "run_times": {"this_property": ["r²SCAN single point with band energies (10 atoms, 256 k-points, bands at 56 k-points): 25 s on 4 vCPUs (AMD EPYC).", "r²SCAN single point with band energies, 6 runs (10 atoms, 256 k-points): from 11 s (bands at 126 k-points) to 22 s (bands at 320 k-points) on 16 vCPUs (AMD EPYC), summing to 91 s.", "BoltzTraP2, band interpolation and Boltzmann transport, 4 runs (10 atoms, 8 bands): from 4 s (56 irreducible k-points) to 12 s (675 irreducible k-points) on 4 vCPUs (AMD EPYC), summing to 26 s.", "Together these used 28 vCPU-minutes."]}}